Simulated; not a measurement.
{"formula": "Li2Sn(OH)6·2H2O", "space_group": "P2_1/c", "property": "elastic stiffness", "method": {"name": "r²SCAN, from the stresses under strains of about 1% with the atoms relaxed, at 0 K", "program": "dft", "known_error": "In our tests of r²SCAN on semiconductors and insulators without moments, the bulk modulus was typically 6% from the measured one (167 crystals), and the shear modulus 4%, mostly too high (57)."}, "notes": ["The constants are the independent ones, in Voigt's notation, with x along a and y in the plane of a and b.", "The first three moduli are a polycrystal's, as Hill's means of Reuss's and Voigt's bounds, and they give the sound speeds and the Debye temperature. The hydrostatic bulk modulus is a single crystal's, in the limit of zero pressure. The minimum conductivity is Cahill's estimate of what vibrations alone would carry in the same solid fully disordered, at high temperature, and isn't the crystal's.", "An elastically stable crystal can still have unstable vibrations.", "The values leave out spin–orbit coupling.", "The remaining notes are on the crystal's structure and ground state.", "The gap in r²SCAN is typically 20 to 30% too narrow, by our tests."], "values": {"bulk_modulus_GPa": 35.7, "shear_modulus_GPa": 18.9, "young_modulus_GPa": 48.2, "poisson_ratio": 0.27, "elastically_stable": true, "elastic_constants_GPa": {"C11": 72.9, "C12": 21.6, "C13": 28.3, "C22": 44.6, "C23": 23.7, "C33": 74.2, "C44": 21.2, "C55": 18.0, "C66": 18.8, "C15": 7.9, "C25": 2.2, "C35": 7.4, "C46": -3.2}, "density_g_per_cm3": 2.61, "hydrostatic_bulk_modulus_GPa": 33.8, "bulk_modulus_bounds_GPa": [33.8, 37.7], "shear_modulus_bounds_GPa": [18.4, 19.5], "universal_anisotropy_index": 0.42, "bulk_over_shear_modulus": 1.89, "young_moduli_along_x_y_z_GPa": [56.3, 34.4, 55.9], "linear_compressibilities_along_x_y_z_per_TPa": [7.4, 15.8, 6.38], "longitudinal_sound_speed_km_per_s": 4.84, "transverse_sound_speed_km_per_s": 2.69, "mean_sound_speed_km_per_s": 3.0, "debye_temperature_K": 443, "minimum_lattice_thermal_conductivity_W_per_m_K": 1.4}, "structure": {"cell": {"a": 4.942, "b": 6.95, "c": 10.553, "beta": 107.89}, "sites": [["Li", "4e", 0.3853, 0.2224, 0.321], ["Sn", "2a", 0, 0, 0], ["O", "4e", 0.1906, 0.0121, 0.376], ["O", "4e", 0.1952, 0.043, 0.8555], ["O", "4e", 0.2264, 0.7518, 0.0688], ["O", "4e", 0.3182, 0.1652, 0.1322], ["H", "4e", 0.0459, 0.5263, 0.7907], ["H", "4e", 0.0944, 0.6708, 0.0974], ["H", "4e", 0.2104, 0.5944, 0.94], ["H", "4e", 0.3443, 0.2206, 0.5852], ["H", "4e", 0.3525, 0.547, 0.3625]], "relaxed_in": "r²SCAN", "starting_structure": "a calculated one from the Materials Project"}, "ground_state": {"method": "r²SCAN", "program": "dft", "energy_above_hull_meV_per_atom": 0, "magnetic_order": "none"}, "run_times": {"this_property": ["r²SCAN relaxation in a fixed cell for the elastic constants, 9 runs (42 atoms, 60 k-points): from 12 s (2 steps) to 25 s (6 steps) on 16 vCPUs (AMD EPYC), summing to 2.6 min."]}}